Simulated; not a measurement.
{"formula": "Zr3P", "space_group": "P4_2/n", "property": "surface energy and work function", "of": {"face": "(1 0 0)", "termination": "Zr, with P at 0.15 Å beneath it as cut"}, "method": {"name": "r²SCAN on a slab", "program": "dft", "known_error": "In our r²SCAN tests, work functions were 0.2 eV too low on average and up to 0.7 (37 faces of 16 crystals), and five elements' mean surface energies within 21% of measurement; compounds' are untested."}, "notes": ["The surface stress is rough: in our test on one face of a metal, it went from 0.8 to 1.9 N/m with the mesh and the thickness.", "The cut breaks 34.3 Zr–Zr (2.97 to 3.68 Å) and 13.7 Zr–P (2.76 to 2.82 Å) bonds per nm², for the two new faces together.", "The slab is bare and stoichiometric. A learned potential (PET-OMat) chose its cut and starting positions, from which r²SCAN relaxed it. A reconstruction may have been missed, and no other thickness was tried."], "caution": "The crystal's structure or ground state is in some doubt; see the notes after the results.", "values": {"surface_energy_J_per_m2": 1.96, "work_function_eV": 3.34, "tensile_surface_stress_averaged_over_directions_N_per_m": 1.7, "outer_atoms_move_out_from_slab_middle_A": {"Zr": -0.21}}, "structure": {"origin_choice": 2, "cell": {"a": 10.842, "c": 5.372}, "sites": [["Zr", "8g", 0.0347, 0.5705, 0.2348], ["Zr", "8g", 0.1131, 0.2222, 0.029], ["Zr", "8g", 0.1425, 0.6654, 0.7118], ["P", "8g", 0.0438, 0.2086, 0.5377]], "relaxed_in": "r²SCAN", "starting_structure": "a calculated one from the Materials Project", "slab": {"atoms": 32, "thickness_A": 10.8, "surface_cell": {"a": 5.37, "b": 10.84, "gamma": 90.0}}}, "ground_state": {"method": "r²SCAN", "program": "dft", "energy_above_hull_meV_per_atom": 0, "magnetic_order": "none"}, "notes_on_the_results": {"notes": ["Another cut of this face gives 1.97 J/m².", "The remaining notes are on the crystal's structure and ground state.", "Learned potentials relaxed some other structures of this formula and put them higher, and DFT didn't calculate them, so one may still be lower."]}, "run_times": {"this_property": ["The learned potential PET-OMat, first guess at the structure, which DFT may not use (32 atoms): 11 s on 4 vCPUs (AMD EPYC).", "The learned potential PET-OMat, screening and relaxations of candidate slabs, 4 runs: from 42 s (at most 112 atoms, 1 face) to 2.6 min (at most 112 atoms, 12 faces) on 16 vCPUs, summing to 6.7 min.", "r²SCAN relaxation in a fixed cell, 3 runs (cell with vacuum): from 37 s (32 atoms, 28 k-points, 6 steps) to 90 s (64 atoms, 16 k-points, 6 steps) on 16 vCPUs (AMD EPYC), summing to 3.6 min.", "r²SCAN relaxation in a fixed cell, 2 runs (cell with vacuum, 6 steps): 5 s (32 atoms, 28 k-points) and 6 s (64 atoms, 16 k-points) on one H100 GPU.", "r²SCAN single point, 3 runs (cell with vacuum): from 29 s (32 atoms, 55 k-points) to 78 s (64 atoms, 25 k-points) on 16 vCPUs, summing to 2.7 min.", "r²SCAN single point, 5 runs: from 1.7 min (32 atoms, 325 k-points) to 4.2 min (32 atoms, 330 k-points) on 4 vCPUs (Intel Xeon), summing to 14 min.", "Together these used 4.4 vCPU-hours and 11 s of an H100.", "These runs were for 5 cuts of its faces together."]}}